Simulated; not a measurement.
{"formula": "PrFeGe3", "space_group": "I4mm", "property": "phonon spectrum", "method": {"name": "harmonic phonons by finite displacements in r²SCAN", "program": "Our DFT code for the forces and phonopy 4.13 for the interpolation, with our own scripts for the force constants and sums", "known_error": "In our tests on crystals that r²SCAN makes magnetic metals, the highest optical frequency at Γ, without any longitudinal shift, was typically 4% from the measured one and at worst 19% (12 crystals), but it gave a stable ferromagnet (hcp Co) a large imaginary mode in two programs."}, "notes": ["The force constants are from frozen waves at 10 distinct wavevectors, on a superlattice that is at least 12 Å across.", "The electrons are smeared by 0.15 eV, which weakens any anomaly that comes from the Fermi surface.", "The sums over the modes are given whether or not the crystal survives to each temperature, and leave out anharmonicity, thermal expansion, the electrons' part and the spins' part.", "The sums also lack the part of the 4f electrons that are held in the core.", "The k-points can move a metal's low modes far: in our tests a denser mesh raised one by half in one metal, and made a large imaginary one real in another.", "An instability that the Fermi surface causes between the calculated wavevectors could be missed, as could a weak one to a uniform strain.", "The Debye temperature is that of a Debye spectrum with the same mean frequency, and can lie far from the usual one, which rests on the sound waves.", "The dispersion's lines are in the reciprocal axes of the conventional cell, and run from Γ up to the wave that doubles the primitive cell. A point with * is interpolated, which is least sure for the lowest branches, and can make a real mode imaginary.", "Wavevectors q are in the reciprocal axes of the conventional cell.", "Our tests of these vibrations against measurement had no crystal with a partly filled 4f shell in the core.", "The remaining notes are on the crystal's structure and ground state.", "Pr is calculated as trivalent, with its 4f electrons held in the core, so their moment and levels are left out. Its PAW file is pslibrary's, regenerated with an added f projector that was set by agreement with VASP.", "r²SCAN puts the magnetic metals Cr, Fe and Co too low in energy beside many of their compounds, so one that has been made can seem unstable, most of all where that element is among its competing phases.", "r²SCAN can give a metal moments that are too large, or that the real one lacks, and can choose the wrong order."], "caution": "The crystal's structure or ground state is in some doubt; see the notes after the results.", "structure": {"cell": {"a": 4.368, "c": 9.894}, "sites": [["Pr", "2a", 0, 0, 0], ["Fe", "2a", 0, 0, 0.3301], ["Ge", "2a", 0, 0, 0.5616], ["Ge", "4b", 0, 0.5, 0.2413]], "relaxed_in": "r²SCAN", "starting_structure": "a calculated one from the Materials Project"}, "values": {"has_imaginary_modes": false, "highest_frequency_cm-1": 312, "optical_frequencies_at_gamma_cm-1": [92, 92, 120, 133, 133, 134, 155, 155, 180, 296, 296, 297], "frequencies_at_zone_boundary_cm-1": {"q = (0, 0, 1)": [63, 63, 72, 72, 106, 122, 122, 138, 138, 154, 158, 158, 287, 297, 297], "q = (1/2, 1/2, 0)": [64, 77, 78, 95, 118, 121, 132, 150, 171, 175, 200, 206, 250, 251, 306], "q = (1/2, 0, 1/2)": [76, 84, 95, 98, 105, 114, 120, 140, 144, 151, 163, 203, 258, 302, 302]}, "dispersion_cm-1": {"(ζ, 0, 0)": {"ζ = 0": [0, 0, 0, 92, 92, 120, 133, 133, 134, 155, 155, 180, 296, 296, 297], "ζ = 1/4*": [44, 50, 78, 96, 96, 115, 127, 130, 149, 159, 168, 176, 281, 300, 302], "ζ = 1/2": [80, 84, 94, 98, 99, 113, 127, 138, 139, 154, 162, 206, 256, 302, 304], "ζ = 3/4*": [77, 81, 82, 84, 106, 119, 130, 141, 146, 151, 159, 171, 268, 299, 305], "ζ = 1": [63, 63, 72, 72, 106, 122, 122, 138, 138, 154, 158, 158, 287, 297, 297]}, "(ζ, ζ, 0)": {"ζ = 0": [0, 0, 0, 92, 92, 120, 133, 133, 134, 155, 155, 180, 296, 296, 297], "ζ = 1/8*": [32, 36, 59, 91, 98, 117, 124, 144, 145, 153, 159, 178, 290, 293, 303], "ζ = 1/4": [57, 63, 87, 101, 104, 119, 121, 144, 161, 163, 167, 178, 281, 283, 307], "ζ = 3/8*": [64, 81, 84, 93, 109, 118, 142, 147, 162, 173, 189, 190, 265, 265, 306], "ζ = 1/2": [64, 77, 78, 95, 118, 121, 132, 150, 171, 175, 200, 206, 250, 251, 306]}, "(0, 0, ζ)": {"ζ = 0": [0, 0, 0, 92, 92, 120, 133, 133, 134, 155, 155, 180, 296, 296, 297], "ζ = 1/4*": [21, 21, 38, 90, 90, 121, 132, 132, 136, 157, 157, 178, 295, 297, 297], "ζ = 1/2": [40, 40, 72, 85, 85, 125, 129, 129, 138, 158, 158, 171, 291, 297, 297], "ζ = 3/4*": [55, 55, 78, 78, 97, 124, 124, 132, 138, 158, 158, 161, 288, 297, 297], "ζ = 1": [63, 63, 72, 72, 106, 122, 122, 138, 138, 154, 158, 158, 287, 297, 297]}}, "density_of_states": {"bin_width_cm-1": 20, "percent_of_modes": [0, 1, 2, 9, 15, 10, 14, 13, 11, 4, 1, 0, 3, 5, 6, 7]}, "mean_frequency_cm-1": 156, "mean_frequency_by_element_cm-1": {"Pr": 101, "Fe": 238, "Ge": 146}, "debye_temperature_of_the_mean_frequency_K": 299, "widest_gap_cm-1": 44, "branch_groups": [{"branches": 12, "range_cm-1": [0, 206], "kinetic_energy_percent": {"Ge": 68, "Pr": 25}}, {"branches": 3, "range_cm-1": [250, 312], "kinetic_energy_percent": {"Fe": 70, "Ge": 29}}], "zero_point_energy_meV_per_atom": 29.0, "vibrational_free_energy_meV_per_atom": {"50 K": 28, "100 K": 24, "200 K": 3, "298 K": -29, "600 K": -169, "1000 K": -415}, "vibrational_entropy_J_per_K_mol_atoms": {"50 K": 3.9, "100 K": 12.7, "200 K": 26.4, "298 K": 35.6, "600 K": 52.5, "1000 K": 65.1}, "isochoric_heat_capacity_J_per_K_mol_atoms": {"50 K": 8.4, "100 K": 16.7, "200 K": 22.1, "298 K": 23.6, "600 K": 24.6, "1000 K": 24.8}, "isochoric_specific_heat_at_298_K_J_per_g_K": 0.284, "mean_on_site_force_constant_N_per_m": {"Pr": 94, "Fe": 205, "Ge": 107}, "rms_displacement_along_one_axis_at_298_K_Å": {"Pr": 0.084, "Fe": 0.071, "Ge": 0.09}, "rms_displacement_along_one_axis_at_0_K_Å": {"Pr": 0.036, "Fe": 0.039, "Ge": 0.043}, "rms_displacement_by_axis_at_298_K_Å": {"Pr": {"c": 0.084, "perpendicular to c": 0.085}, "Fe": {"c": 0.073, "perpendicular to c": 0.07}, "Ge": {"c": 0.085, "perpendicular to c": 0.093}}}, "ground_state": {"method": "r²SCAN", "program": "our DFT code", "energy_above_hull_meV_per_atom": 56, "magnetic_order_without_4f_moments": "ferromagnetic"}, "notes_on_the_results": {"notes": ["The zone's boundary is listed only where a wave doubles the cell. The softest mode there has 69% of its kinetic energy on Pr and 31% on Ge, and moves the atoms mostly perpendicular to c. Pr moves furthest.", "The forces are those of its calculated ferromagnetic order at 0 K.", "The remaining notes are on the crystal's structure and ground state.", "Learned potentials relaxed some other structures of this formula and put them higher, and DFT didn't calculate them, so one may still be lower."]}, "run_times": {"this_property": ["Our DFT code, r²SCAN single point (5 atoms, 1,024 k-points, spin-polarised): 62 s on 4 vCPUs (Intel Xeon).", "Our DFT code, r²SCAN single point, 58 runs (spin-polarised): from 23 s (5 atoms, 1,024 k-points) to 12 min (20 atoms, 256 k-points) on 16 vCPUs, summing to 3.8 h.", "phonopy, phonon spectrum and thermal properties from given force constants (5 atoms): 2 s on 4 vCPUs (AMD EPYC).", "phonopy, phonon density of states from given force constants (5 atoms): 2 s on 4 vCPUs (AMD EPYC).", "phonopy, phonon dispersion from given force constants (5 atoms): 1 s on 4 vCPUs (AMD EPYC).", "Together these used 60 vCPU-hours."]}}